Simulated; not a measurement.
{"formula": "Ta5Ga3", "space_group": "I4/mcm", "property": "Raman spectrum", "method": {"name": "harmonic modes at Γ, from force constants by perturbation theory in r²SCAN", "program": "The DFT code, with our own scripts for the modes and their symmetries", "known_error": "In our tests on 8 metals, half of 23 measured Raman lines were met within 2.1%, but three were 13 to 15% off."}, "notes": ["The lines' areas aren't calculated.", "The k-points can move a metal's low modes far: in our tests a denser mesh raised one by half in one metal, and made a large imaginary one real in another.", "The values leave out spin–orbit coupling."], "caution": "Some of these results are doubtful; see the notes after them.", "values": {"lines_allowed_by_symmetry": 15, "strongest_line_cm-1": null, "strongest_line_percent_of_area": null, "strongest_line_efficiency_1e-9_per_cm_per_sr": null, "total_efficiency_1e-9_per_cm_per_sr": null, "lines": [{"frequency_cm-1": 53, "symmetry": "Eg", "kinetic_energy_and_motion": "Ta 78%, Ga 22%"}, {"frequency_cm-1": 94, "symmetry": "B1g", "kinetic_energy_and_motion": "Ta 72%, Ga 28%"}, {"frequency_cm-1": 106, "symmetry": "Eg", "kinetic_energy_and_motion": "Ta 95%"}, {"frequency_cm-1": 120, "symmetry": "B2g", "kinetic_energy_and_motion": "Ta 99%"}, {"frequency_cm-1": 123, "symmetry": "Eg", "kinetic_energy_and_motion": "Ta 94%"}, {"frequency_cm-1": 125, "symmetry": "A1g", "kinetic_energy_and_motion": "Ta 88%"}, {"frequency_cm-1": 139, "symmetry": "B1g", "kinetic_energy_and_motion": "Ta 97%"}, {"frequency_cm-1": 149, "symmetry": "A1g", "kinetic_energy_and_motion": "Ta 95%"}, {"frequency_cm-1": 162, "symmetry": "B2g", "kinetic_energy_and_motion": "Ta 95%"}, {"frequency_cm-1": 177, "symmetry": "Eg", "kinetic_energy_and_motion": "Ga 80%, Ta 20%"}, {"frequency_cm-1": 232, "symmetry": "Eg", "kinetic_energy_and_motion": "Ga 87%"}, {"frequency_cm-1": 236, "symmetry": "B2g", "kinetic_energy_and_motion": "Ga 70%, Ta 30%"}, {"frequency_cm-1": 244, "symmetry": "B1g", "kinetic_energy_and_motion": "Ga 69%, Ta 31%"}, {"frequency_cm-1": 253, "symmetry": "A1g", "kinetic_energy_and_motion": "Ga 82%, Ta 18%"}, {"frequency_cm-1": 272, "symmetry": "B2g", "kinetic_energy_and_motion": "Ta 77%, Ga 23%"}], "optical_modes_by_where_symmetry_allows_them": {"Raman": "3A1g + 3B1g + 4B2g + 5Eg", "infrared": "3A2u + 7Eu", "neither Raman nor infrared": "A1u + 4A2g + 2B1u + B2u"}}, "structure": {"cell": {"a": 10.207, "c": 5.095}, "sites": [["Ta", "4b", 0, 0.5, 0.25], ["Ta", "16k", 0.0756, 0.2215, 0], ["Ga", "4a", 0, 0, 0.25], ["Ga", "8h", 0.1654, 0.6654, 0]], "relaxed_in": "r²SCAN", "starting_structure": "a calculated one from the Materials Project"}, "ground_state": {"method": "r²SCAN", "program": "dft", "energy_above_hull_meV_per_atom": 14, "magnetic_order": "none"}, "notes_on_the_results": {"notes": ["In r²SCAN the crystal has no gap, so any laser would be in resonance.", "A separate calculation of its harmonic spectrum, by frozen waves, found no imaginary mode at its own wavevectors."]}, "run_times": {"this_property": ["r²SCAN DFPT Γ-point phonons with their ground state (16 atoms, 320 k-points): 26 min on 16 vCPUs (AMD EPYC)."]}}